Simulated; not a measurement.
{"formula": "Ge3N4", "space_group": "Fd-3m", "property": "lattice thermal conductivity", "of": {"temperature_K": 300}, "method": {"name": "the phonons' Boltzmann equation with three-phonon, four-phonon and isotope scattering, and wave-like tunnelling between branches, on forces from r²SCAN", "program": "The DFT code, phono3py 4.13 and FourPhonon 1.3, with our own scripts for the force constants", "known_error": "In our test of r²SCAN near 300 K on 44 crystals that are bonded in three dimensions, it lay typically 13% above single crystals' measured values and 50% above polycrystals', and one in ten was off by a factor of 2."}, "notes": ["The conductivity is a mean over directions, for the perfect lattice as it is at 0 K, whether or not that survives to this temperature.", "The force constants were fitted to the forces in 44 randomly displaced supercells, with Born charges found by perturbation theory with r²SCAN.", "The strongest bonds set the cubic forces' share, which says little of a loosely held atom.", "The carriers' medians are weighted by the heat that each mode carries, and that of the free path needn't be the product of the other two. These medians follow whichever modes still carry the heat, so more scattering can raise them.", "Branches are counted from the lowest at each wavevector.", "The phonons' mesh has 729 wavevectors, and a listed mode's share of the heat is that of all its equivalent wavevectors together. The modes nearest Γ also stand for the longer waves that the mesh misses, so their shares, and those of the lowest frequencies, depend on the mesh.", "Tunnelling between branches is in the conductivity, and is left out of the shares of the heat and of the medians. Tunnelling isn't calculated again for any figure in grains, with one isotope or without four-phonon scattering.", "The grains' walls are taken to scatter every phonon.", "Wavevectors q are in the reciprocal axes of the conventional cell.", "The remaining notes are on the crystal's structure and ground state.", "The gap in r²SCAN is typically 20 to 30% too narrow, by our tests."], "caution": "The crystal's structure or ground state is in some doubt; see the notes after the results.", "values": {"conductivity_W_per_m_K": 52, "isotopically_pure_conductivity_W_per_m_K": 56, "conductivity_in_100_nm_grains_W_per_m_K": 17, "lattice_thermal_diffusivity_mm2_per_s": 19, "isochoric_heat_capacity_MJ_per_m3_K": 2.79, "heat_carriers": {"median_free_path_nm": 270, "median_speed_km_per_s": 5.3, "median_lifetime_ps": 45, "percent_of_heat_capacity_that_carries_half_the_heat": 0.47}, "frequency_below_which_heat_is_carried_cm-1": {"50%": 80, "90%": 214}, "percent_of_heat_by_frequency_cm-1": {"0 to 50": 10, "50 to 100": 44, "100 to 150": 29, "150 to 200": 6, "200 to 250": 5, "250 to 300": 3, "over 300": 4}, "percent_of_heat_by_branch": {"1": 24, "2": 32, "3": 28, "4": 0, "5": 1, "6": 3, "7 to 42": 11}, "modes_that_carry_the_most_heat": [{"branch": 3, "at": "q = (1/9, 1/9, 1/9)", "equivalent_wavevectors": 8, "frequency_cm-1": 73, "speed_km_per_s": 9.2, "lifetime_ps": 150, "percent_of_heat": 14.2}, {"branch": 1, "at": "q = (1/9, 1/9, 1/9)", "equivalent_wavevectors": 8, "frequency_cm-1": 38, "speed_km_per_s": 4.7, "lifetime_ps": 190, "percent_of_heat": 4.9}, {"branch": 2, "at": "q = (1/9, 1/9, 1/9)", "equivalent_wavevectors": 8, "frequency_cm-1": 38, "speed_km_per_s": 4.7, "lifetime_ps": 190, "percent_of_heat": 4.9}, {"branch": 3, "at": "q = (1/3, 1/9, 1/9)", "equivalent_wavevectors": 24, "frequency_cm-1": 127, "speed_km_per_s": 8.2, "lifetime_ps": 30, "percent_of_heat": 4.8}, {"branch": 2, "at": "q = (2/9, 0, 0)", "equivalent_wavevectors": 6, "frequency_cm-1": 54, "speed_km_per_s": 5.7, "lifetime_ps": 180, "percent_of_heat": 4.7}, {"branch": 1, "at": "q = (2/9, 0, 0)", "equivalent_wavevectors": 6, "frequency_cm-1": 54, "speed_km_per_s": 5.7, "lifetime_ps": 180, "percent_of_heat": 4.7}, {"branch": 2, "at": "q = (2/9, 2/9, 0)", "equivalent_wavevectors": 12, "frequency_cm-1": 76, "speed_km_per_s": 5.7, "lifetime_ps": 110, "percent_of_heat": 4.7}, {"branch": 2, "at": "q = (1/3, 1/9, 1/9)", "equivalent_wavevectors": 24, "frequency_cm-1": 82, "speed_km_per_s": 5.0, "lifetime_ps": 71, "percent_of_heat": 4.4}], "heat_capacity_weighted_anharmonic_linewidth_percent_of_frequency": 0.74, "cubic_forces_at_classical_thermal_displacements_percent_of_harmonic": 11, "four_phonon_percent_of_heat_carrying_phonons_scattering": 2, "tunnelling_percent_of_conductivity": 2}, "structure": {"origin_choice": 2, "cell": {"a": 8.215}, "sites": [["Ge", "8a", 0.125, 0.125, 0.125], ["Ge", "16d", 0.5, 0.5, 0.5], ["N", "32e", 0.2581, 0.2581, 0.2581]], "relaxed_in": "r²SCAN", "starting_structure": "a calculated one from the Materials Project"}, "ground_state": {"method": "r²SCAN", "program": "dft", "energy_above_hull_meV_per_atom": 108, "magnetic_order": "none"}, "notes_on_the_results": {"notes": ["The conductivity would be 2% higher without four-phonon scattering, and unchanged in the relaxation-time approximation.", "Our own correction for the longest sound waves, which phono3py's mesh samples poorly, gives 18% of the conductivity.", "A separate calculation of its harmonic spectrum, by frozen waves, found no imaginary mode at its own wavevectors.", "The remaining notes are on the crystal's structure and ground state.", "The crystal lies 108 meV per atom above another structure of this formula, one from the Materials Project in space group P31c."]}, "run_times": {"this_property": ["Drawing of randomly displaced supercells: 1 s on 4 vCPUs (AMD EPYC).", "r²SCAN single point, 10 runs (42 atoms): from 12 s (9 k-points) to 20 s (12 k-points) on 4 vCPUs (AMD EPYC), summing to 2.5 min.", "r²SCAN single point, 38 runs: from 7 s (56 atoms, 12 k-points) to 19 s (70 atoms, 9 k-points) on 16 vCPUs, summing to 6.5 min.", "r²SCAN DFPT permittivity and Born charges with their ground state (14 atoms, 5×5×5 k-mesh, 5×5×5 k-mesh for the density and further k-points of its own for the field's response): 10 s on 16 vCPUs (AMD EPYC).", "phono3py and FourPhonon, phonon Boltzmann transport with three-phonon scattering and randomly sampled four-phonon processes, after a fit of force constants to given forces (14 atoms, 729 three-phonon q-points): 83 s on 16 vCPUs (AMD EPYC).", "Together these used 2.3 vCPU-hours."]}}